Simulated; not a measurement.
{"property": "core-level binding energies and their shifts (XPS)", "surface": "bare Ru(0001)", "species": "What this step leaves on the surface.", "step": "Further dissociation, on bare Ru(0001): first TiCl₄ dissociates at its bond to Cl; then the fragment gives Cl to the face; and in this step the fragment gives Cl to the face", "equation": "TiCl₂* → TiCl* + Cl*", "notation": "A star marks what is bound to the surface.", "molecules": ["TiCl₄, titanium tetrachloride"], "structure_from": "r²SCAN+rVV10 in our DFT code relaxed it, after a search with a learned potential. In that functional the step's energy is +0.64 eV, where a negative one is downhill. That doesn't show that the step occurs, and the product may have lower forms.", "series": ["Core levels after a step on several surfaces: first TiCl₄ dissociates at its bond to Cl; then the fragment gives Cl to the face; and in this step the fragment gives Cl to the face, changing the surface", "Core levels after a step on bare Ru(0001): TiCl₄ loses one Cl after another, the first as it arrives from the gas, changing the number of ligands already lost"], "slab": "The slab was cut from the bulk crystal, with 4 atomic layers. The lowest 2 are held at the bulk's places. Here its cell has 64 Ru, Ti and 4 Cl in all, on 1.01 nm², which makes 0.99 of the added species per nm².", "definition": "A binding energy is the energy that takes one electron out of that atom's core shell, with the other electrons relaxed and the nuclei held, as in the main line of an X-ray photoelectron spectrum (XPS). It counts from the Fermi level. For a shift from a gas, the clean face's work function is added. A shift is this line less the other, so that a positive one is a higher binding energy. Its initial-state part is the change in the depth of the shell's Kohn–Sham level without a hole, and its final-state part is the rest, which is negative where the hole is better screened. Satellites, multiplets and vibrations are left out.", "method": "Plane-wave PAW DFT in VASP 6.6.1, in r²SCAN, RPBE and PBEsol, all on that one structure, with a cutoff of 450 eV, real-space projectors, Gaussian smearing of 0.15 eV, a shifted 3×3 mesh, and the Coulomb kernel cut off across the vacuum. The PAW files are Ru, Ti_sv and Cl_GW. Each energy is the difference of two self-consistent total energies, with and without the hole (ΔSCF). The hole is spherical and has no spin, and the rest of the core is frozen. The runs have no spin. The electron goes to the Fermi level. Our own classical correction, for a charge and its mirror image with the calculated dipole, takes out the repulsion of the hole's periodic images. Charges are Bader's, from critic2, and count the hole's own. They're only a rough guide to a shift, since a hole makes its atom's basin swell, and the border between two atoms of one element moves easily. So a species' gain of Bader electrons overstates what the hole draws from the slab, most of all where its atom is bonded to the surface. A bond here is a distance within about 0.4 Å of the sum of two covalent radii.", "scale": "The calculation gives only differences, so each functional is made to match one measured line of each element, which no shift depends on: Ti 2p3/2 at 453.8 eV from the Fermi level in titanium (as given by the X-Ray Data Booklet); Cl 2p3/2 at 207.39 eV in HCl gas (as given by Beach, 1985); Ru 3d5/2 at 280 eV from the Fermi level in ruthenium (as given by the X-Ray Data Booklet).", "known_errors": "Our lab check was on faces of metals, clean and with atoms or small molecules. r²SCAN missed 19 measured shifts of the substrate's own top atoms by 0.07 eV on average, or 20% of their mean size (RPBE by 0.06 eV and PBEsol by 0.06 eV), and by 0.1 at most, and had the right sign in 15 of the 15 of 0.2 eV or more. It missed 34 binding energies by 0.20 eV on average, or 0.05% (RPBE by 0.26 eV and PBEsol by 0.27 eV), and by 0.7 at most. In a change of those from one species or surface to another it missed by 0.29 eV, or 23% of the changes' mean size. That met our own marks. It had no case like this one, with such a species on this sort of substrate, so these values' errors may be larger. A transition metal's own line in a compound is less sure: r²SCAN missed 6 measured shifts of Ti, Cr, Fe and Co between gases by 0.45 eV on average, or 18% (HSE06 by 0.30 eV). The scale of Ti is set in a metallic crystal, and carries over to other materials less well. On such scales r²SCAN's binding energies of gases were off from measurements by -0.1 to +0.1 eV for Sn, -1.2 to -0.3 eV for Ti, -1.1 to -0.3 eV for Cr, +0.3 to +0.4 eV for Fe and +0.2 to +0.9 eV for Co (at most 0.3%), and no other element was tested. A distance between such a line and another element's has that error too, and shifts between like compounds should be surer. On the molecules by which we chose the PAW files, r²SCAN's shifts differed on average from those of all-electron PySCF, whose whole core relaxes, by 0.09 eV for Ti (3%; 3 molecules; 0.10 eV in the final-state part alone), 0.09 eV for Cl (3%; 7 molecules; 0.03 eV in the final-state part alone) and 0.34 eV for Ru (5%; 3 molecules; 0.07 eV in the final-state part alone). In tests on Al, Cu or Ru, a line moved by 0.02 eV on average and 0.07 at most with the holes twice as far apart, at the same coverage (6 holes, in PBEsol); by 0.01 eV on average and 0.02 at most with a finer k-mesh (6 holes, in PBEsol); by 0.04 eV on average and 0.14 at most with a cutoff of 600 eV and exact projectors (6 holes, in r²SCAN). At the top of a tall species the holes' distance moved one by 0.11 eV. No thicker slab of a metal was tested. No shift of a surface species from a free molecule was checked against measurements, and such a one also has the error of the face's vacuum level. The lines are for this coverage, and include the field of the species in the other cells. In three PBEsol tests outside metals, a quarter of the coverage moved a line by 0.14 to 0.37 eV, or 14 to 27% of the species' change to the vacuum level. A line also depends on its structure: bonds 0.02 Å shorter moved one molecule's Hf 4f by 0.22 eV.", "substrate": {"about": "Its own lines are of a hole in a supercell of 96 atoms of the bulk crystal, at the slab's calculated lattice. The scales' crystals have lattices of their own, so even a pure metal's line can differ a little from the one that sets its scale.", "binding_energy_eV": {"Ru 3d5/2": {"r²SCAN": 279.99, "RPBE": 280.0, "PBEsol": 279.99}}, "clean_face's_work_function_eV": {"r²SCAN": 5.05, "RPBE": 4.87, "PBEsol": 5.17}, "work_function_with_the_species_in_r²SCAN_eV": 5.43}, "lines": [{"line": "Ti 2p3/2", "atom": "Ti1", "which_is": "Ti in ClTi, bonded to Cl, and to 3 Ru of the surface", "atoms_like_it_with_itself": 1, "bond_lengths_ang": {"Cl": [2.24], "surface Ru": [2.37, 2.43, 2.54]}, "height_over_the_clean_face's_outermost_heavy_atom_ang": 1.9, "doubt": "So cases with and without spin compare poorly.", "binding_energy_eV": {"RPBE": 454.16, "PBEsol": 454.16}, "shifts": [{"from": "free TiCl4's Ti bonded to 4 Cl", "eV": {"RPBE": -5.57, "PBEsol": -5.22}, "initial-state_part_in_r²SCAN_eV": -2.23, "final-state_part_in_r²SCAN_eV": -3.51}], "in_r²SCAN": {"bader_charge_without_and_with_the_hole_e": [1.44, 1.08], "species'_gain_of_bader_electrons_with_the_hole": 1.28, "correction_for_the_hole's_images_already_included_eV": 0.0}}, {"line": "Cl 2p3/2", "atom": "Cl2", "which_is": "Cl, bonded to 3 Ru of the surface", "atoms_like_it_with_itself": 3, "bond_lengths_ang": {"surface Ru": [2.46, 2.47, 2.49]}, "height_over_the_clean_face's_outermost_heavy_atom_ang": 1.9, "binding_energy_eV": {"r²SCAN": 198.86, "RPBE": 198.94, "PBEsol": 198.99}, "shifts": [{"from": "free TiCl4's Cl bonded to Ti", "eV": {"r²SCAN": -2.12, "RPBE": -2.11, "PBEsol": -1.86}, "initial-state_part_in_r²SCAN_eV": 0.7, "final-state_part_in_r²SCAN_eV": -2.82}], "in_r²SCAN": {"bader_charge_without_and_with_the_hole_e": [-0.46, -0.02], "species'_gain_of_bader_electrons_with_the_hole": 0.62, "range_of_the_like_atoms'_initial-state_shifts_from_this_one_eV": [0.0, 0.22], "correction_for_the_hole's_images_already_included_eV": -0.01}}, {"line": "Cl 2p3/2", "atom": "Cl3", "which_is": "Cl in ClTi, bonded to Ti", "atoms_like_it_with_itself": 1, "bond_lengths_ang": {"Ti": [2.24]}, "height_over_the_clean_face's_outermost_heavy_atom_ang": 4.0, "doubt": "The hole draws much of an electron from the slab, although it lies over 4 Å above the surface. That state may be weak in a spectrum, whose main line would then lie higher.", "binding_energy_eV": {"r²SCAN": 197.92, "RPBE": 197.97, "PBEsol": 197.96}, "shifts": [{"from": "free TiCl4's Cl bonded to Ti", "eV": {"r²SCAN": -3.06, "RPBE": -3.07, "PBEsol": -2.9}, "initial-state_part_in_r²SCAN_eV": -1.26, "final-state_part_in_r²SCAN_eV": -1.8}], "in_r²SCAN": {"bader_charge_without_and_with_the_hole_e": [-0.65, 0.01], "species'_gain_of_bader_electrons_with_the_hole": 0.78, "correction_for_the_hole's_images_already_included_eV": -0.15}}, {"line": "Ru 3d5/2", "atom": "Ru4", "which_is": "surface Ru bonded to 9 Ru, and to Cl and Ti of the species", "atoms_like_it_with_itself": 1, "bond_lengths_ang": {"Ru": "2.63 to 2.82", "species Cl": [2.43], "species Ti": [2.54]}, "height_over_the_clean_face's_outermost_heavy_atom_ang": 0.1, "binding_energy_eV": {"r²SCAN": 279.74, "RPBE": 279.75, "PBEsol": 279.77}, "shifts": [{"from": "the substrate's own line", "eV": {"r²SCAN": -0.26, "RPBE": -0.24, "PBEsol": -0.23}, "initial-state_part_in_r²SCAN_eV": -0.3, "final-state_part_in_r²SCAN_eV": 0.04}], "in_r²SCAN": {"bader_charge_without_and_with_the_hole_e": [-0.12, -0.36], "correction_for_the_hole's_images_already_included_eV": 0.0}}, {"line": "Ru 3d5/2", "atom": "Ru5", "which_is": "surface Ru bonded to 9 Ru, and to Ti of the species", "atoms_like_it_with_itself": 2, "bond_lengths_ang": {"Ru": "2.59 to 2.83", "species Ti": [2.37]}, "height_over_the_clean_face's_outermost_heavy_atom_ang": 0.0, "binding_energy_eV": {"r²SCAN": 279.54, "RPBE": 279.55, "PBEsol": 279.56}, "shifts": [{"from": "the substrate's own line", "eV": {"r²SCAN": -0.46, "RPBE": -0.44, "PBEsol": -0.44}, "initial-state_part_in_r²SCAN_eV": -0.53, "final-state_part_in_r²SCAN_eV": 0.07}], "in_r²SCAN": {"bader_charge_without_and_with_the_hole_e": [-0.29, -0.54], "range_of_the_like_atoms'_initial-state_shifts_from_this_one_eV": [0.0, 0.11], "correction_for_the_hole's_images_already_included_eV": 0.0}}, {"line": "Ru 3d5/2", "atom": "Ru6", "which_is": "surface Ru bonded to 9 Ru, and to Cl of the species", "atoms_like_it_with_itself": 8, "bond_lengths_ang": {"Ru": "2.57 to 2.73", "species Cl": [2.51]}, "height_over_the_clean_face's_outermost_heavy_atom_ang": 0.0, "binding_energy_eV": {"r²SCAN": 279.75, "RPBE": 279.76, "PBEsol": 279.78}, "shifts": [{"from": "the substrate's own line", "eV": {"r²SCAN": -0.25, "RPBE": -0.23, "PBEsol": -0.21}, "initial-state_part_in_r²SCAN_eV": -0.21, "final-state_part_in_r²SCAN_eV": -0.04}], "in_r²SCAN": {"bader_charge_without_and_with_the_hole_e": [0.07, -0.21], "range_of_the_like_atoms'_initial-state_shifts_from_this_one_eV": [-0.06, 0.04], "correction_for_the_hole's_images_already_included_eV": 0.0}}], "agreement_of_the_functionals": {"shifts_whose_sign_they_agree_on": 6, "shifts_whose_sign_they_disagree_on": 0, "their_mean_span": "0.17 eV, or 9% of the shifts' mean size"}, "clean_face's_top_atoms'_binding_energies_in_r²SCAN_eV": ["Ru bonded to 9 Ru, 0.0 Å deep: 279.65", "Ru bonded to 12 Ru, 2.0 Å deep: 280.16"], "structure": {"about": "In Å, with z along the outward normal. The atoms with lines are numbered, and the rest of the species and the slab's nearest atoms follow.", "cell_ang": [[10.788, 0.0, 0.0], [-5.394, 9.343, 0.0], [0.0, 0.0, 21.0]], "atoms": ["Ti1 0.00 0.00 0.00", "Cl2 -6.86 -4.01 0.06", "Cl3 0.25 0.43 2.18", "Ru4 -1.55 -0.93 -1.79", "Ru5 -0.17 1.49 -1.83", "Ru6 -4.20 -0.88 -1.86", "Cl 2.58 3.05 0.06", "Cl -2.87 -1.72 0.09", "Ru 1.28 -0.94 -1.84", "Ru 3.90 3.77 -1.86", "Ru -5.57 -3.24 -1.88", "Ru -6.89 -5.58 -1.86", "Ru 1.22 3.75 -1.87", "Ru -2.83 -3.22 -1.88", "Ru -8.24 -3.23 -1.86", "Ru 2.55 1.44 -1.83", "Ru -5.54 -0.12 -3.92", "Ru -2.84 -0.10 -3.92", "Ru -1.50 2.20 -3.94", "Ru -4.19 -2.46 -3.92", "Ru 1.20 2.20 -3.94", "Ru -0.14 -0.12 -3.90", "Ru -1.48 -2.47 -3.92", "Ru -5.51 1.42 -1.88", "Ru -2.85 1.46 -1.87", "Ru -6.90 -0.88 -1.88", "Ru -0.12 -3.25 -1.87"]}, "run_times": ["the ground state of a slab in VASP, in PBEsol and then RPBE and then r²SCAN (69 atoms): 1,292 s on 16 vCPUs (AMD EPYC).", "a core hole of a slab in VASP, in PBEsol and then RPBE and then r²SCAN, 6 runs (69 atoms): 1,647 to 2,418 s each on 16 vCPUs (AMD EPYC, Intel Xeon)."]}